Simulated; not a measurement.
{"formula": "RbLi3Cd4F12", "space_group": "Im-3", "property": "orbital make-up of the electronic states", "method": {"name": "r²SCAN, with Löwdin's projections of the states", "program": "our DFT code", "known_error": "In our tests on 61 crystals, our DFT code and VASP agreed within 0.05 eV on a centre and 1 point on a share nine times in ten, but another choice of orbitals often changes a share by 10 to 60% of itself, and typically moves a centre by 0.1 eV, or by 0.3 for an early metal's d and 0.7 for a metal's p."}, "notes": ["Our DFT code projects the states on free atoms' orbitals, made orthogonal by Löwdin's method, and our own script averages over energy, so counts and shares are approximate.", "A shell's centre is the mean energy of the middle 80% of its filled states, over all its element's atoms, and its marks are the means around their 10% and 90% points. Its count includes its share of the bonds, so a formally empty shell has one too.", "What a shell has below the lowest energy that is counted, as in the 2s bands of N, O and F, is left out, so its count can be short.", "In our tests against measurement (in arXiv:1505.05245 and arXiv:2007.11150), r²SCAN put the d states of Zn and Cd 1.6 to 3.2 eV too high.", "Energies are from the valence-band top, and states are counted down to −12 eV, or −17 for Rb 4p and Cd 4d. A shell may have gaps between its marks, so its centre is a mean and needn't be a level. Weight in a distant band can pull a mark far out, and the centre too.", "The shares of the highest filled and the lowest empty state are means over any states that are degenerate with them. Those within 0.3 eV can differ, since a flatter band nearby can outweigh that state.", "These states are calculated without spin–orbit coupling, which would split Rb 4p.", "The remaining notes are on the crystal's structure and ground state.", "The gap of a halide in r²SCAN is typically 25 to 35% too narrow, by our tests."], "caution": "Some of these results are doubtful; see the notes after them.", "values": {"filled_shells": {"Rb 4p": {"electrons_per_atom": 6.0, "centre_eV": -7.72, "lower_mark_eV": -7.8, "upper_mark_eV": -7.2}, "Cd 4d": {"electrons_per_atom": 9.9, "centre_eV": -4.97, "lower_mark_eV": -5.7, "upper_mark_eV": -2.5}, "F 2p": {"electrons_per_atom": 5.8, "centre_eV": -1.83, "lower_mark_eV": -4.0, "upper_mark_eV": -0.7}}, "shares_within_0.3_eV_of_the_valence_band_top_percent": {"F 2p": 76, "Cd 4d": 23, "the rest": 1}, "shares_within_0.3_eV_of_the_conduction_band_bottom_percent": {"F 2p": 6, "the rest": 94}, "shares_of_the_highest_filled_state_percent": {"F 2p": 76, "Cd 4d": 24}, "shares_of_the_lowest_empty_state_percent": {"F 2p": 4, "the rest": 96}}, "structure": {"cell": {"a": 8.139}, "sites": [["Rb", "2a", 0, 0, 0], ["Li", "6b", 0, 0.5, 0.5], ["Cd", "8c", 0.25, 0.25, 0.25], ["F", "24g", 0, 0.1656, 0.3233]], "relaxed_in": "r²SCAN", "starting_structure": "a calculated one from the Alexandria database"}, "ground_state": {"method": "r²SCAN", "program": "our DFT code", "energy_above_hull_meV_per_atom": 72, "magnetic_order": "none"}, "notes_on_the_results": {"notes": ["The highest energy at which Rb 4p holds most of the states is −7.69 eV, and the next band begins 1.75 eV above that.", "The rest of the states lies in shells that aren't named, such as most elements' outer s, or in no orbital, as between the atoms. At the conduction-band bottom it is so large that the named shells are a poor description. Most metals' empty p shells aren't projected on, so their neighbours' counts and shares take in part of that weight."]}, "run_times": {"this_property": ["Our DFT code, r²SCAN single point with density of states (20 atoms, 5×5×5 k-mesh, 10×10×10 k-mesh for the density of states): 22 s on 16 vCPUs (Intel Xeon)."]}}